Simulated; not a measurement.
{"material": "amorphous SiO₂/largely crystalline HfO₂ with an oxide layer of 75% Sn and 25% Ca", "family": "dipole layers between amorphous silica and largely crystalline hafnia", "design": {"dopant": "Ca", "codopant": "Sn", "share": 75}, "added_cations_1e14_per_cm2": {"Ca": 1.81, "Sn": 5.44}, "method": "Learned potentials made this structure. NEP89 quenched the two films, and PET-MAD relaxed them, and then, with every mass set to 25 u, melted the middle of the stack at 5000 K, held it at 3200 K for 4.5 ps, cooled it to 1400 K in 9 ps and then to 100 K, and relaxed it. r²SCAN at 500 eV (PAW, Γ point, dipole correction) then relaxed it for up to 12 steps, towards 0.12 eV/Å. Atoms tagged 0 stayed where the potentials put them, and those tagged 2 moved as one body. The undoped stacks' and crystalline oxides' values were calculated beforehand in the DFT code, with the same PAW files. A threshold shift is the vacuum step of a blank, which is the same stack with a layer of HfO₂, less this stack's.", "check_against_measurements": "This method missed its check: for six elements, differences between mean shifts were 0.32 V off, where 0.25 was allowed and predicting no change gives 0.44. That supports a large change's direction, and not its size. The other quantities are unchecked. No measured shift was compared for Ca. No measured shift was compared for Sn.", "limits": "There is no silicon channel, gate metal or fixed charge, and the layer was put at the interface by hand. The potentials have no explicit long-range electrostatics. PET-MAD's energies favour large dipoles more than r²SCAN's do, so it probably exaggerates differences between layers. The slab's free faces can set its gap. The melt's height is fixed by an assumed volume for each oxide, which the added thickness mostly repeats.", "note": "This is one small glass. Its step scatters from glass to glass by 0.6 to 1.2 V, depending on the layer, so only the mean of many is a prediction. A state's shares are as the DFT code divides it among the atoms, and another division would give other shares.", "zero_of_the_shifts": "The blank only adds HfO₂ to HfO₂, which should shift nothing, yet its vacuum step lies 0.26 ± 0.05 V from that of the stack with no layer, for an unknown cause. So the zero of these shifts is unsure by about that much, and those from the blank were mostly more negative than the measured ones. This layer's mean shift is negative from the blank and positive from the stack with no layer, so the calculation doesn't show which way it moves a threshold.", "threshold_shift_of_all_cells_V": {"mean": -0.205, "standard_error": 0.081, "cells": 120, "mean_from_the_stack_with_no_layer": 0.043}, "r2SCAN": {"vacuum_step_hafnia_less_silica_eV": -0.643, "slab_gap_eV": 2.369, "highest_filled_state_shares": {"O": 0.94, "Si": 0.01, "Hf": 0.04, "Sn": 0.0, "Ca": 0.01}, "lowest_empty_state_shares": {"O": 0.57, "Si": 0.05, "Hf": 0.01, "Sn": 0.36, "Ca": 0.0}, "threshold_shift_V": -0.696, "largest_force_left_eV_per_angstrom": 0.077, "dopants": {"Ca": {"effective_coordination_number": 6.23, "oxygen_bond_angstrom": 2.39, "share_of_its_oxygens_on_Si": 0.29, "share_of_its_oxygens_on_Hf": 0.79}, "Sn": {"effective_coordination_number": 4.69, "oxygen_bond_angstrom": 2.018, "share_of_its_oxygens_on_Si": 0.55, "share_of_its_oxygens_on_Hf": 0.36}}, "Si_O_Si_bridges": 40, "oxygens_on_one_Si": 16, "O_O_bonds": 0}, "structure_from_the_learned_potentials": {"cell_angstrom": [10.5, 10.5, 30.0], "elements": "O Si O O O O Si O O O Si O O O Si O O Si O Si O Si O O O Si O Si Si O Si Si O O O O Si O O O O O Si O O O O O Si Si Si Si O O O O O O O O Si O O Si Si Si O O Si O Si O Hf O O O Hf Hf Hf O O O Hf Hf O O O Hf Hf O O Hf O O O O Hf O O Hf Hf Hf O O O O O O Hf O Hf O O O O O Hf O Hf Hf O Hf O Hf O O O O O O Hf O Hf O O O O O Hf Hf O O O O Sn Sn O Ca O O O Sn O O O Sn Sn O Ca Sn O O O O O O", "tags": "1010111101100101101110101000101111011100001000010010101001000001011011002222222111221221121211111221122211222111212121212121212122112212121112111111111111111111111111", "positions_angstrom": [[5.673, 1.362, 14.657], [9.276, 6.598, 9.192], [8.441, 2.864, 13.555], [2.996, 5.014, 5.475], [7.025, 2.2, 11.489], [0.276, 2.273, 17.182], [1.054, 6.047, 12.471], [7.732, 9.88, 16.317], [1.563, 6.036, 7.206], [8.448, 6.266, 10.53], [8.098, 3.406, 15.069], [9.256, 2.443, 7.76], [2.486, 1.594, 9.2], [6.899, 8.092, 18.516], [8.118, 1.306, 7.649], [7.076, 10.035, 11.006], [2.168, 7.236, 12.2], [5.619, 5.34, 8.746], [4.937, 1.131, 10.566], [3.43, 0.602, 10.192], [7.925, 2.099, 16.034], [3.418, 9.474, 7.729], [5.448, 9.601, 12.93], [8.483, 7.932, 8.674], [7.455, 5.919, 17.099], [4.455, 5.193, 6.178], [5.246, 6.572, 5.816], [1.819, 4.564, 6.542], [6.469, 5.734, 15.803], [4.248, 5.209, 7.836], [3.322, 2.409, 17.075], [0.347, 3.748, 10.672], [4.966, 5.644, 16.375], [0.625, 5.305, 11.091], [0.328, 7.123, 9.138], [8.208, 8.773, 13.058], [6.79, 8.976, 12.249], [1.311, 2.862, 11.632], [0.644, 3.569, 9.047], [4.739, 2.2, 7.892], [10.146, 8.079, 6.764], [4.772, 8.794, 7.153], [9.591, 8.2, 13.719], [6.522, 4.073, 8.227], [7.016, 1.912, 6.615], [3.622, 9.763, 9.332], [6.17, 6.789, 8.274], [6.451, 7.444, 11.776], [5.922, 2.996, 7.136], [5.887, 7.631, 6.9], [6.608, 1.005, 10.492], [8.675, 8.676, 7.248], [0.907, 2.621, 14.344], [8.685, 10.321, 7.297], [9.301, 3.389, 11.037], [0.257, 4.085, 6.439], [2.465, 3.141, 7.064], [10.246, 6.8, 13.11], [2.119, 8.528, 7.582], [7.323, 1.287, 9.063], [10.026, 3.853, 7.893], [3.101, 0.407, 6.996], [5.366, 3.873, 5.876], [6.99, 6.025, 11.227], [0.922, 7.451, 7.645], [8.031, 3.329, 12.072], [7.314, 4.785, 12.219], [9.201, 5.213, 8.293], [1.875, 3.146, 13.157], [5.738, 5.413, 10.337], [3.167, 1.871, 7.744], [7.318, 8.254, 6.41], [9.736, 2.4, 22.995], [8.381, 9.403, 24.456], [3.13, 5.899, 24.466], [8.381, 5.899, 24.457], [9.749, 5.898, 22.989], [7.079, 4.147, 24.095], [9.749, 9.4, 22.987], [9.525, 6.086, 20.794], [4.325, 0.633, 19.125], [6.838, 9.444, 20.621], [1.834, 7.649, 24.096], [7.086, 7.65, 24.087], [2.771, 3.752, 16.199], [8.322, 0.663, 22.505], [5.931, 2.401, 24.524], [0.316, 2.185, 19.208], [8.044, 7.697, 20.308], [3.073, 4.142, 22.514], [1.657, 2.607, 20.76], [1.826, 0.651, 24.103], [9.834, 4.123, 19.097], [3.921, 9.352, 20.843], [1.395, 7.837, 19.317], [2.778, 7.588, 16.056], [5.374, 9.381, 19.091], [0.678, 2.4, 24.525], [5.602, 4.147, 22.711], [5.666, 2.303, 19.242], [2.957, 4.161, 20.323], [4.496, 5.9, 22.993], [0.353, 4.147, 22.712], [5.941, 5.905, 24.515], [1.647, 5.657, 20.416], [9.494, 2.231, 20.805], [3.085, 7.652, 22.511], [5.6, 0.654, 22.711], [4.484, 2.401, 23.002], [1.318, 0.262, 19.653], [2.946, 0.928, 20.47], [4.223, 5.831, 20.925], [5.942, 9.398, 24.517], [6.759, 0.697, 18.582], [5.611, 7.651, 22.699], [2.637, 2.565, 18.585], [7.079, 0.652, 24.094], [7.101, 5.956, 20.465], [4.496, 9.401, 22.995], [0.162, 9.347, 18.829], [3.122, 2.402, 24.484], [3.056, 7.422, 20.405], [8.323, 4.14, 22.506], [8.116, 4.152, 20.34], [0.689, 5.903, 24.519], [1.033, 5.452, 17.194], [3.13, 9.402, 24.467], [4.322, 2.577, 20.825], [0.352, 0.654, 22.712], [3.071, 0.663, 22.516], [7.937, 7.885, 16.611], [3.348, 2.456, 13.205], [1.828, 4.147, 24.102], [8.373, 2.401, 24.474], [9.4, 7.634, 18.522], [0.363, 7.65, 22.702], [7.038, 2.254, 20.718], [8.336, 7.652, 22.502], [8.143, 0.571, 20.344], [0.17, 6.016, 19.107], [9.488, 9.342, 20.742], [0.688, 9.397, 24.518], [3.59, 5.03, 18.6], [0.194, 9.392, 13.349], [0.653, 3.778, 16.001], [4.338, 0.73, 13.45], [9.492, 8.072, 15.313], [5.726, 5.945, 18.69], [2.833, 0.103, 11.672], [2.87, 1.087, 16.288], [4.204, 7.762, 18.826], [3.065, 5.804, 16.853], [1.766, 4.839, 13.355], [3.014, 9.869, 14.274], [0.988, 9.665, 17.029], [6.326, 0.796, 16.426], [2.018, 9.084, 12.763], [9.457, 0.576, 18.717], [9.754, 0.562, 16.056], [2.932, 9.556, 16.381], [6.762, 7.184, 15.123], [6.736, 3.921, 18.891], [4.972, 2.406, 17.22], [4.91, 9.753, 16.951], [6.798, 4.372, 14.997], [9.347, 4.34, 15.526]]}, "structure_after_r2SCAN": {"cell_angstrom": [10.5, 10.5, 30.0], "elements": "O Si O O O O Si O O O Si O O O Si O O Si O Si O Si O O O Si O Si Si O Si Si O O O O Si O O O O O Si O O O O O Si Si Si Si O O O O O O O O Si O O Si Si Si O O Si O Si O Hf O O O Hf Hf Hf O O O Hf Hf O O O Hf Hf O O Hf O O O O Hf O O Hf Hf Hf O O O O O O Hf O Hf O O O O O Hf O Hf Hf O Hf O Hf O O O O O O Hf O Hf O O O O O Hf Hf O O O O Sn Sn O Ca O O O Sn O O O Sn Sn O Ca Sn O O O O O O", "tags": "1010111101100101101110101000101111011100001000010010101001000001011011002222222111221221121211111221122211222111212121212121212122112212121112111111111111111111111111", "positions_angstrom": [[5.886, 1.552, 14.451], [9.276, 6.598, 9.192], [8.58, 2.978, 13.495], [2.996, 5.014, 5.475], [7.094, 2.131, 11.517], [0.467, 2.602, 17.026], [1.118, 6.092, 12.431], [7.97, 10.203, 16.108], [1.563, 6.036, 7.206], [8.435, 6.279, 10.52], [8.288, 3.687, 14.952], [9.256, 2.443, 7.76], [2.486, 1.594, 9.2], [7.074, 8.418, 18.346], [8.118, 1.306, 7.649], [7.068, 9.983, 10.915], [2.273, 7.249, 12.188], [5.619, 5.34, 8.746], [4.962, 1.152, 10.558], [3.45, 0.614, 10.182], [8.093, 2.44, 15.976], [3.418, 9.474, 7.729], [5.54, 9.674, 12.916], [8.483, 7.932, 8.674], [7.648, 6.234, 16.93], [4.455, 5.193, 6.178], [5.246, 6.572, 5.816], [1.819, 4.564, 6.542], [6.674, 6.048, 15.629], [4.248, 5.209, 7.836], [3.542, 2.694, 16.864], [0.362, 3.775, 10.66], [5.158, 5.952, 16.157], [0.666, 5.33, 11.067], [0.328, 7.123, 9.138], [8.326, 8.839, 12.913], [6.844, 8.986, 12.222], [1.322, 2.886, 11.608], [0.644, 3.569, 9.047], [4.739, 2.2, 7.892], [10.146, 8.079, 6.764], [4.772, 8.794, 7.153], [9.711, 8.313, 13.594], [6.522, 4.073, 8.227], [7.016, 1.912, 6.615], [3.622, 9.763, 9.332], [6.17, 6.789, 8.274], [6.468, 7.439, 11.814], [5.922, 2.996, 7.136], [5.887, 7.631, 6.9], [6.627, 0.981, 10.487], [8.675, 8.676, 7.248], [1.022, 2.646, 14.315], [8.685, 10.321, 7.297], [9.308, 3.416, 10.958], [0.257, 4.085, 6.439], [2.465, 3.141, 7.064], [10.323, 6.874, 13.033], [2.119, 8.528, 7.582], [7.323, 1.287, 9.063], [10.026, 3.853, 7.893], [3.101, 0.407, 6.996], [5.366, 3.873, 5.876], [6.979, 6.031, 11.219], [0.922, 7.451, 7.645], [8.067, 3.328, 12.018], [7.294, 4.747, 12.14], [9.201, 5.213, 8.293], [1.946, 3.173, 13.1], [5.709, 5.446, 10.332], [3.167, 1.871, 7.744], [7.318, 8.254, 6.41], [9.941, 2.752, 22.781], [8.586, 9.755, 24.242], [3.335, 6.251, 24.251], [8.586, 6.251, 24.243], [9.954, 6.25, 22.774], [7.284, 4.499, 23.88], [9.953, 9.753, 22.773], [9.736, 6.441, 20.574], [4.52, 0.976, 18.913], [7.035, 9.792, 20.443], [2.039, 8.001, 23.881], [7.291, 8.002, 23.873], [2.975, 4.023, 15.968], [8.527, 1.015, 22.291], [6.136, 2.754, 24.309], [0.505, 2.525, 19.031], [8.24, 8.039, 20.122], [3.277, 4.494, 22.3], [1.862, 2.959, 20.548], [2.031, 1.003, 23.888], [10.016, 4.472, 18.892], [4.132, 9.696, 20.632], [1.556, 8.195, 19.15], [2.937, 7.862, 15.883], [5.563, 9.724, 18.926], [0.883, 2.752, 24.311], [5.806, 4.499, 22.496], [5.865, 2.652, 19.029], [3.17, 4.505, 20.117], [4.701, 6.252, 22.779], [0.558, 4.499, 22.498], [6.146, 6.257, 24.301], [1.851, 5.989, 20.158], [9.682, 2.59, 20.605], [3.29, 8.004, 22.297], [5.805, 1.006, 22.497], [4.689, 2.753, 22.788], [1.514, 0.607, 19.453], [3.142, 1.279, 20.261], [4.418, 6.191, 20.699], [6.147, 9.75, 24.303], [6.95, 1.014, 18.392], [5.816, 8.003, 22.485], [2.859, 2.888, 18.368], [7.284, 1.004, 23.88], [7.307, 6.303, 20.279], [4.701, 9.753, 22.781], [0.336, 9.7, 18.641], [3.327, 2.754, 24.269], [3.23, 7.77, 20.203], [8.528, 4.493, 22.292], [8.316, 4.494, 20.134], [0.894, 6.255, 24.305], [1.244, 5.736, 16.998], [3.335, 9.755, 24.253], [4.531, 2.926, 20.607], [0.557, 1.006, 22.498], [3.276, 1.015, 22.302], [8.117, 8.213, 16.464], [3.438, 2.54, 13.069], [2.033, 4.499, 23.887], [8.578, 2.754, 24.26], [9.582, 7.982, 18.302], [0.568, 8.002, 22.488], [7.226, 2.592, 20.502], [8.541, 8.004, 22.287], [8.331, 0.914, 20.146], [0.36, 6.363, 18.888], [9.687, 9.686, 20.534], [0.893, 9.749, 24.304], [3.819, 5.336, 18.384], [0.314, 9.471, 13.145], [0.869, 4.06, 15.816], [4.472, 0.856, 13.376], [9.688, 8.262, 15.191], [5.911, 6.296, 18.516], [2.87, 0.136, 11.646], [3.116, 1.351, 16.096], [4.352, 8.123, 18.607], [3.271, 6.078, 16.648], [1.788, 4.871, 13.339], [3.139, 10.032, 14.2], [1.188, 9.987, 16.844], [6.535, 1.093, 16.258], [2.17, 9.107, 12.76], [9.644, 0.921, 18.525], [10.0, 0.931, 15.826], [3.14, 9.816, 16.287], [6.95, 7.504, 14.959], [6.916, 4.28, 18.707], [5.192, 2.707, 16.994], [5.132, 10.038, 16.776], [7.021, 4.681, 14.838], [9.578, 4.612, 15.292]]}, "run_times": ["melt and quench of 2 cells with the learned potential PET-MAD, 64 runs (166 atoms): 2,030 to 5,473 s each on 4 vCPUs (AMD EPYC, Intel Xeon).", "r²SCAN relaxation, 126 runs (166 atoms): 122 to 878 s each on 16 vCPUs (AMD EPYC, Intel Xeon).", "HSE06 single point, 4 runs (166 atoms): 543 to 712 s each on 16 vCPUs (AMD EPYC, Intel Xeon)."]}